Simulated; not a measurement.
{"formula": "BaCuSb2", "space_group": "P4/nmm", "property": "Bader charges", "method": {"name": "r²SCAN+rVV10, with Bader's analysis of the density", "program": "our DFT code", "known_error": "In our tests on over 100 crystals, our DFT code's and VASP's mean charges of an element differed by 0.01 e in the median, and by about 0.3 e at most, in perchlorates, where our DFT code's match a calculation with all the electrons."}, "notes": ["Sites are numbered by element in the order of the structure's list, and are given only where an element's atoms differ by 0.05 e or more.", "A Bader charge is not an oxidation state: in a salt it's usually smaller, and in an alloy it also counts how the atoms share the space.", "Our own script averages the atoms' charges, and gives any maximum of the density on a bond between two like atoms of a non-metal or metalloid to those atoms.", "Electrons between the atoms, as in an electride, count as an atom's unless the density has a maximum there.", "The values leave out spin–orbit coupling."], "values": {"mean_charges_e": {"Ba": 1.26, "Cu": -0.06, "Sb": -0.6}, "charges_of_unlike_sites_e": {"Sb1": -0.52, "Sb2": -0.68}, "mean_basin_volumes_Å3": {"Ba": 27.6, "Cu": 15.7, "Sb": 35.4}}, "structure": {"origin_choice": 2, "cell": {"a": 4.465, "c": 11.453}, "sites": [["Ba", "2c", 0.25, 0.25, 0.2477], ["Cu", "2a", 0.75, 0.25, 0], ["Sb", "2b", 0.75, 0.25, 0.5], ["Sb", "2c", 0.25, 0.25, 0.8833]], "relaxed_in": "r²SCAN+rVV10", "starting_structure": "a calculated one from the Alexandria database"}, "ground_state": {"method": "r²SCAN+rVV10", "program": "our DFT code", "energy_above_hull_meV_per_atom": 54, "magnetic_order": "none"}, "notes_on_the_results": {"notes": ["The remaining notes are on the crystal's structure and ground state.", "Another structure of this formula, one from Alexandria in space group Cmcm, lies 42 meV per atom below the crystal."]}, "run_times": {"this_property": ["Our DFT code, r²SCAN+rVV10 single point with Bader charges (8 atoms, 384 k-points): 41 s on 4 vCPUs (Intel Xeon)."]}}